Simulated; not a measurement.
{"material": "amorphous SiO₂/largely crystalline HfO₂ with an oxide layer of 75% Y and 25% Lu", "family": "dipole layers between amorphous silica and largely crystalline hafnia", "design": {"dopant": "Y", "codopant": "Lu", "share": 25}, "added_cations_1e14_per_cm2": {"Lu": 1.81, "Y": 5.44}, "method": "Learned potentials made this structure. NEP89 quenched the two films, and PET-MAD relaxed them, and then, with every mass set to 25 u, melted the middle of the stack at 5000 K, held it at 3200 K for 4.5 ps, cooled it to 1400 K in 9 ps and then to 100 K, and relaxed it. r²SCAN at 500 eV (PAW, Γ point, dipole correction) then relaxed it for up to 12 steps, towards 0.12 eV/Å. Atoms tagged 0 stayed where the potentials put them, and those tagged 2 moved as one body. The undoped stacks' and crystalline oxides' values were calculated beforehand in the DFT code, with the same PAW files. A threshold shift is the vacuum step of a blank, which is the same stack with a layer of HfO₂, less this stack's.", "check_against_measurements": "This method missed its check: for six elements, differences between mean shifts were 0.32 V off, where 0.25 was allowed and predicting no change gives 0.44. That supports a large change's direction, and not its size. The other quantities are unchecked. No measured shift was compared for Lu. Measured with Y alone, in other stacks: −0.14 V for 0.1 nm of its oxide, and −0.22 V for 0.7 nm (Zheng et al., IEEE Transactions on Electron Devices, 2022).", "limits": "There is no silicon channel, gate metal or fixed charge, and the layer was put at the interface by hand. The potentials have no explicit long-range electrostatics. PET-MAD's energies favour large dipoles more than r²SCAN's do, so it probably exaggerates differences between layers. The slab's free faces can set its gap. The melt's height is fixed by an assumed volume for each oxide, which the added thickness mostly repeats.", "note": "This is one small glass. Its step scatters from glass to glass by 0.6 to 1.2 V, depending on the layer, so only the mean of many is a prediction. A state's shares are as the DFT code divides it among the atoms, and another division would give other shares.", "zero_of_the_shifts": "The blank only adds HfO₂ to HfO₂, which should shift nothing, yet its vacuum step lies 0.26 ± 0.05 V from that of the stack with no layer, for an unknown cause. So the zero of these shifts is unsure by about that much, and those from the blank were mostly more negative than the measured ones.", "threshold_shift_of_all_cells_V": {"mean": -0.288, "standard_error": 0.077, "cells": 128, "mean_from_the_stack_with_no_layer": -0.024}, "r2SCAN": {"vacuum_step_hafnia_less_silica_eV": -0.604, "slab_gap_eV": 3.985, "highest_filled_state_shares": {"Si": 0.0, "O": 0.94, "Hf": 0.05, "Y": 0.0, "Lu": 0.01}, "lowest_empty_state_shares": {"Si": 0.0, "O": 0.45, "Hf": 0.54, "Y": 0.0, "Lu": 0.0}, "threshold_shift_V": -0.936, "largest_force_left_eV_per_angstrom": 0.145, "dopants": {"Lu": {"effective_coordination_number": 4.67, "oxygen_bond_angstrom": 2.155, "share_of_its_oxygens_on_Si": 0.3, "share_of_its_oxygens_on_Hf": 0.6}, "Y": {"effective_coordination_number": 4.8, "oxygen_bond_angstrom": 2.253, "share_of_its_oxygens_on_Si": 0.48, "share_of_its_oxygens_on_Hf": 0.56}}, "Si_O_Si_bridges": 42, "oxygens_on_one_Si": 12, "O_O_bonds": 0}, "structure_from_the_learned_potentials": {"cell_angstrom": [10.5, 10.5, 30.0], "elements": "Si O Si O O O O Si Si Si O Si Si O O O O O Si O O O Si Si O O Si O O Si Si O Si O O O O O Si O O Si O O O O O Si Si O O O O Si Si O O O O O O Si Si O O O O Si O Si O O O Hf Hf O Hf Hf O Hf Hf O O O O O O O O O Hf Hf Hf O O O O O O O Hf Hf Hf Hf O O O O Hf O O O Hf O O Hf O O O O O Hf O O O O O Hf O O O O Hf O Hf Hf Hf Hf O O O O O Hf O Y Y Y Lu Y Y O O Y O O O O Lu O O O O O", "tags": "11111001000011011001110101010110000100111000010100101100000111001011101122211121121121111122211112121112121211111212221211212212111211111211122111111111111111111111", "positions_angstrom": [[6.374, 6.892, 10.038], [0.586, 5.202, 11.394], [1.881, 4.326, 11.014], [2.042, 3.341, 12.278], [7.206, 0.356, 10.187], [4.228, 0.771, 6.398], [3.615, 0.023, 8.752], [10.309, 6.357, 10.519], [8.544, 1.323, 6.514], [1.654, 8.799, 7.018], [7.317, 7.693, 6.495], [6.32, 3.353, 6.55], [7.718, 4.845, 11.419], [7.42, 3.618, 10.347], [10.498, 6.438, 8.939], [6.42, 5.844, 11.308], [8.815, 5.898, 10.848], [3.289, 8.769, 6.849], [4.272, 9.977, 7.367], [6.764, 8.344, 10.565], [6.388, 1.885, 13.21], [9.716, 7.703, 13.045], [1.027, 1.058, 6.229], [6.023, 3.136, 9.621], [3.034, 5.487, 8.415], [5.241, 2.201, 10.732], [7.544, 6.204, 7.137], [0.466, 7.775, 10.894], [8.376, 9.32, 8.378], [5.253, 1.417, 12.163], [5.873, 0.753, 16.607], [3.107, 3.1, 7.524], [0.102, 6.146, 7.359], [7.594, 2.522, 5.965], [7.888, 10.376, 6.098], [0.053, 0.754, 17.428], [9.104, 5.886, 6.83], [1.35, 9.315, 8.559], [3.001, 2.896, 13.547], [9.764, 0.096, 10.313], [2.663, 5.435, 16.307], [2.081, 4.222, 8.059], [1.308, 1.248, 7.834], [0.946, 4.78, 7.052], [2.177, 1.953, 5.451], [10.252, 1.781, 12.378], [8.712, 1.345, 8.158], [6.794, 9.753, 11.336], [7.343, 9.203, 7.098], [6.665, 4.953, 6.557], [7.247, 0.995, 17.527], [1.139, 9.95, 5.971], [3.798, 1.525, 12.995], [4.027, 5.59, 9.653], [8.544, 0.18, 9.282], [5.803, 9.532, 7.49], [6.145, 2.661, 8.028], [0.892, 7.412, 6.709], [7.179, 6.339, 8.716], [8.027, 4.346, 12.935], [1.594, 3.696, 9.547], [0.33, 0.634, 11.416], [2.012, 0.276, 8.946], [4.918, 3.121, 5.713], [3.169, 5.323, 11.014], [10.025, 1.533, 5.869], [1.681, 0.806, 10.454], [0.548, 8.264, 12.43], [5.084, 4.419, 9.461], [3.613, 2.255, 6.224], [4.788, 7.0, 9.665], [7.782, 9.76, 12.568], [2.032, 9.64, 22.7], [9.038, 7.969, 23.831], [0.299, 5.532, 22.222], [9.142, 1.69, 19.486], [9.063, 2.646, 21.6], [0.588, 9.422, 16.473], [9.047, 4.543, 22.728], [3.529, 5.47, 18.127], [5.49, 7.388, 19.72], [7.288, 6.724, 23.958], [5.54, 5.108, 18.917], [7.359, 1.082, 21.413], [5.536, 1.577, 23.405], [2.185, 0.976, 19.122], [5.915, 9.52, 19.741], [6.796, 7.52, 18.132], [4.016, 7.897, 14.74], [5.635, 1.878, 19.569], [3.779, 0.241, 23.238], [7.28, 0.241, 23.249], [5.535, 7.977, 23.824], [1.144, 8.986, 18.338], [3.777, 3.591, 21.186], [9.34, 9.468, 15.432], [0.324, 3.58, 21.171], [3.79, 9.163, 24.541], [5.558, 2.245, 16.082], [9.038, 1.573, 23.421], [0.263, 0.038, 19.516], [0.549, 5.582, 16.764], [4.033, 0.159, 19.529], [3.798, 5.536, 22.221], [3.683, 3.377, 17.883], [2.037, 1.577, 23.403], [7.346, 6.501, 20.37], [2.027, 7.07, 22.024], [7.606, 5.827, 17.281], [3.805, 1.08, 21.38], [9.394, 6.523, 18.141], [3.648, 6.21, 20.249], [2.044, 2.674, 21.71], [5.549, 4.55, 22.718], [0.328, 8.807, 20.618], [0.277, 0.239, 23.248], [5.529, 7.069, 22.018], [3.788, 6.722, 23.961], [3.462, 8.875, 20.062], [0.284, 9.159, 24.549], [0.428, 3.469, 17.233], [7.379, 0.376, 19.504], [7.278, 9.162, 24.549], [7.838, 3.753, 17.958], [2.047, 4.547, 22.719], [0.289, 6.718, 23.967], [7.317, 3.611, 21.176], [7.303, 5.533, 22.22], [0.204, 6.25, 20.395], [7.183, 7.04, 15.609], [1.675, 6.137, 18.468], [5.537, 9.642, 22.689], [5.758, 3.384, 18.003], [4.624, 0.178, 17.48], [9.221, 2.418, 17.358], [9.141, 7.484, 19.931], [5.548, 2.672, 21.624], [2.034, 7.972, 23.829], [4.057, 4.113, 13.846], [8.864, 2.306, 15.315], [0.395, 1.065, 21.374], [9.041, 7.066, 22.023], [9.032, 9.636, 22.703], [1.857, 7.591, 19.948], [8.814, 9.499, 19.33], [2.15, 1.997, 16.965], [6.239, 3.767, 14.487], [5.511, 8.165, 16.326], [2.753, 6.078, 14.342], [10.159, 3.53, 13.843], [3.089, 9.567, 13.804], [0.575, 7.473, 15.978], [5.302, 10.286, 11.883], [8.104, 0.37, 14.302], [2.007, 2.531, 14.747], [5.99, 4.762, 16.378], [0.804, 9.905, 12.444], [2.116, 10.292, 15.586], [9.15, 7.315, 14.93], [1.928, 7.804, 13.163], [6.234, 10.194, 15.447], [9.118, 5.286, 15.93], [0.8, 5.193, 14.549], [4.282, 7.321, 17.951]]}, "structure_after_r2SCAN": {"cell_angstrom": [10.5, 10.5, 30.0], "elements": "Si O Si O O O O Si Si Si O Si Si O O O O O Si O O O Si Si O O Si O O Si Si O Si O O O O O Si O O Si O O O O O Si Si O O O O Si Si O O O O O O Si Si O O O O Si O Si O O O Hf Hf O Hf Hf O Hf Hf O O O O O O O O O Hf Hf Hf O O O O O O O Hf Hf Hf Hf O O O O Hf O O O Hf O O Hf O O O O O Hf O O O O O Hf O O O O Hf O Hf Hf Hf Hf O O O O O Hf O Y Y Y Lu Y Y O O Y O O O O Lu O O O O O", "tags": "11111001000011011001110101010110000100111000010100101100000111001011101122211121121121111122211112121112121211111212221211212212111211111211122111111111111111111111", "positions_angstrom": [[6.371, 6.9, 10.024], [0.519, 5.096, 11.37], [1.875, 4.306, 10.985], [2.145, 3.257, 12.162], [7.281, 0.337, 10.264], [4.228, 0.771, 6.398], [3.615, 0.023, 8.752], [10.396, 6.405, 10.54], [8.544, 1.323, 6.514], [1.654, 8.799, 7.018], [7.317, 7.693, 6.495], [6.32, 3.353, 6.55], [7.809, 4.939, 11.305], [7.481, 3.714, 10.239], [10.498, 6.438, 8.939], [6.452, 5.861, 11.296], [8.841, 6.072, 10.782], [3.289, 8.769, 6.849], [4.272, 9.977, 7.367], [6.777, 8.343, 10.538], [6.678, 1.943, 12.973], [10.176, 7.417, 12.762], [1.027, 1.058, 6.229], [6.065, 3.19, 9.586], [3.034, 5.487, 8.415], [5.346, 2.16, 10.621], [7.544, 6.204, 7.137], [0.898, 7.673, 10.705], [8.376, 9.32, 8.378], [5.466, 1.438, 12.065], [6.332, 0.876, 16.292], [3.107, 3.1, 7.524], [0.102, 6.146, 7.359], [7.594, 2.522, 5.965], [7.888, 10.376, 6.098], [0.468, 0.949, 17.104], [9.104, 5.886, 6.83], [1.35, 9.315, 8.559], [3.218, 2.944, 13.379], [9.821, 0.078, 10.24], [3.118, 5.689, 15.951], [2.081, 4.222, 8.059], [1.308, 1.248, 7.834], [0.946, 4.78, 7.052], [2.177, 1.953, 5.451], [10.215, 1.673, 12.382], [8.712, 1.345, 8.158], [6.94, 9.68, 11.389], [7.343, 9.203, 7.098], [6.665, 4.953, 6.557], [7.706, 1.136, 17.2], [1.139, 9.95, 5.971], [4.029, 1.569, 12.882], [4.009, 5.611, 9.662], [8.544, 0.18, 9.282], [5.803, 9.532, 7.49], [6.145, 2.661, 8.028], [0.892, 7.412, 6.709], [7.179, 6.339, 8.716], [8.191, 4.425, 12.781], [1.594, 3.683, 9.522], [0.364, 0.598, 11.374], [2.012, 0.276, 8.946], [4.918, 3.121, 5.713], [3.114, 5.372, 11.008], [10.025, 1.533, 5.869], [1.709, 0.848, 10.433], [0.946, 8.213, 12.222], [5.065, 4.432, 9.499], [3.613, 2.255, 6.224], [4.781, 7.014, 9.68], [7.994, 9.584, 12.553], [2.445, 9.75, 22.322], [9.451, 8.079, 23.453], [0.712, 5.642, 21.844], [9.531, 1.835, 19.157], [9.473, 2.764, 21.233], [1.035, 9.643, 16.119], [9.46, 4.653, 22.35], [3.95, 5.679, 17.767], [5.921, 7.508, 19.384], [7.701, 6.834, 23.58], [5.95, 5.3, 18.596], [7.76, 1.207, 21.048], [5.949, 1.687, 23.027], [2.608, 1.14, 18.815], [6.348, 9.625, 19.436], [7.236, 7.657, 17.786], [4.531, 7.967, 14.38], [6.041, 2.0, 19.205], [4.192, 0.352, 22.86], [7.693, 0.351, 22.871], [5.948, 8.088, 23.446], [1.575, 9.158, 17.982], [4.193, 3.708, 20.814], [9.786, 9.794, 15.054], [0.739, 3.692, 20.796], [4.203, 9.274, 24.163], [5.904, 2.37, 15.86], [9.451, 1.683, 23.043], [0.655, 0.16, 19.173], [0.97, 5.822, 16.358], [4.441, 0.264, 19.184], [4.211, 5.646, 21.843], [4.065, 3.592, 17.606], [2.45, 1.687, 23.025], [7.78, 6.613, 20.002], [2.44, 7.18, 21.646], [7.996, 5.987, 16.888], [4.243, 1.203, 21.015], [9.794, 6.652, 17.729], [4.04, 6.348, 19.881], [2.46, 2.782, 21.332], [5.962, 4.66, 22.34], [0.726, 8.933, 20.256], [0.69, 0.349, 22.87], [5.942, 7.179, 21.64], [4.201, 6.832, 23.583], [3.861, 9.018, 19.755], [0.697, 9.269, 24.171], [0.736, 3.706, 16.9], [7.781, 0.482, 19.156], [7.69, 9.272, 24.171], [8.214, 3.947, 17.62], [2.46, 4.657, 22.341], [0.702, 6.828, 23.59], [7.724, 3.73, 20.795], [7.716, 5.644, 21.842], [0.612, 6.367, 20.009], [7.491, 7.178, 15.264], [2.085, 6.338, 18.075], [5.95, 9.752, 22.311], [6.14, 3.552, 17.731], [5.148, 0.183, 17.174], [9.575, 2.579, 17.076], [9.552, 7.596, 19.544], [5.961, 2.783, 21.27], [2.447, 8.082, 23.451], [4.331, 4.138, 13.518], [9.089, 2.575, 15.078], [0.801, 1.182, 21.003], [9.454, 7.176, 21.645], [9.445, 9.746, 22.325], [2.267, 7.736, 19.586], [9.232, 9.631, 18.957], [2.48, 2.262, 16.777], [6.498, 3.836, 14.255], [5.906, 8.394, 16.027], [3.282, 6.165, 13.953], [10.301, 3.968, 13.743], [3.588, 9.631, 13.519], [0.868, 7.707, 15.603], [5.469, 10.272, 11.942], [8.611, 0.688, 13.878], [2.334, 2.632, 14.645], [6.321, 4.912, 16.076], [0.876, 9.847, 12.315], [2.611, 10.377, 15.262], [9.394, 7.707, 14.618], [2.385, 7.907, 12.876], [6.701, 10.377, 15.097], [9.526, 5.522, 15.424], [1.334, 5.313, 14.257], [4.708, 7.528, 17.636]]}, "run_times": ["melt and quench of 2 cells with the learned potential PET-MAD, 64 runs (164 atoms): 2,551 to 5,134 s each on 4 vCPUs (AMD EPYC, Intel Xeon).", "r²SCAN relaxation, 128 runs (164 atoms): 140 to 786 s each on 16 vCPUs (AMD EPYC, Intel Xeon).", "HSE06 single point, 4 runs (164 atoms): 558 to 772 s each on 16 vCPUs (AMD EPYC)."]}